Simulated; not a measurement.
{"step": "Al(N(CH3)2)2* + RuF5* → Al(N(CH3)2)2F* + RuF4*", "face": "RuAl(110)", "about": "Part of a network of reactions for the thermal atomic layer deposition of RuAl on itself. The slab was cut from the crystal at rev-vdW-DF2's lattice (a = 2.993 Å), and is 6.3 Å thick, with its lowest 50% of atoms held and Al and Ru outermost. In rev-vdW-DF2 its surface energy is 42% above that of the lowest face that was tried, (100), at chemical potentials midway between those of the film's equilibria with its two neighbouring solids. In rev-vdW-DF2's tests of this slab with Cl, CO and an adatom, a finer k-mesh than the energies' moved an energy of adsorption by up to 0.007 eV (0.4%), a wider cell (where the site was the same) by 0.01 eV (0.6%), and more held layers by 0.05 eV (2.7%), where the percentages are of those energies' mean size. The clean slab has no moment in rev-vdW-DF2, but r²SCAN+rVV10 has a magnetic state that is 1 meV an atom lower, which isn't used.", "method": "Plane-wave PAW DFT in our DFT code. rev-vdW-DF2 made the structures and vibrations, from starts that learned potentials proposed, and r²SCAN+rVV10, optB88-vdW and RPBE are single points on those structures. optB88-vdW is close kin to rev-vdW-DF2, so their agreement shows little, and RPBE has no dispersion, so it binds large fragments too weakly. A star marks what is adsorbed. Each fragment is alone in its cell on a clean face, where a film that grows is crowded and rough. Energies are electronic, with no zero-point energy unless they say so. The slab is Al56Ru56, with its lowest 56 atoms held, in a cell of 1.77 nm² by 25 Å, with a dipole correction. Its k-mesh is 2×2 shifted for structures and 3×3 shifted for energies, which are extrapolated from a Gaussian smearing of 0.2 eV. Each energy had a search for lower electronic states. rev-vdW-DF2's also tested for a magnet, and the other methods have spin only where it found one. Wavenumbers are with the slab held still, so by the reduced mass the stretch of a bond to one of its atoms is too low, by up to about half where that atom is much the lighter. Reactants and products are each at their lowest found, and apart, from runs that aren't among those timed here. For a metal complex that any cycle doses, a whole silane, H2, O2, O3 and N2O, that is only among the forms in which it lands from the gas. Atoms count as bonded within 1.22 times the sum of their covalent radii plus 0.1 Å, and hollows of different stacking aren't told apart.", "search": "The learned potential PET-MAD began 18 scans and 40 guesses with the bonds half made, and refined the lowest, which it also tried at 24 other places. Another learned potential climbed from 32 copies of the lowest tops. DFT tried 3 of the lowest paths, and a lower one may exist. Moves between sites and conformers are taken to be faster than the step. One calculator jumped between all these structures, which is the likely cause of any warning on its trajectory's energy.", "known_errors": ["Against 15 barriers of small molecules on Ru, Rh, Ir and NiAl, derived from measurements (three are those of functionals that match molecular beams, one of them RPBE), the mean absolute error was 0.41 eV (46% of the mean size) in rev-vdW-DF2, 0.50 (55%) in r²SCAN+rVV10, 0.35 (39%) in optB88-vdW and 0.16 (18%) in RPBE. On average rev-vdW-DF2 put the 7 from the gas 0.56 eV (77%) too low, the 5 splittings on the surface 0.29 eV (31%) too low and the 3 recombinations 0.28 eV (22%) too high. In rev-vdW-DF2, 29 differences between them of over 0.2 eV (0.87 on average) were 58% off, and 86% had the right sign. So rev-vdW-DF2 missed our pass mark (0.2 eV and 25%, with differences under 50% off and 85% right in sign). RPBE met it. Trends between faces are barely tested. No measured case had a halogen, a precursor or a large ligand, or was on Mo or a silicide.", "In all 26 whole reactions that were checked against tabulated enthalpies (of metal halides, carbonyls and RuO₄), all four methods put the way from the gaseous precursor to the film too far uphill, by a mean 1.6 to 1.9 eV a molecule (47% to 57% of the mean size). Their spread doesn't show this error, and how it's shared among the steps is unknown.", "A random 162 steps were searched again on PET-MAD alone, about three times as hard and from another seed. In rev-vdW-DF2 its top was over 0.1 eV lower (about 14% of a typical barrier) in 24, and that much higher in 11. Only 10 of the lower ones were converged saddles that lead to the products, and those were at most 0.5 eV lower.", "As a test of the program alone, VASP made r²SCAN+rVV10 single points on the same structures for 1099 steps of smaller fragments without spin. Its barriers differed from our DFT code's by a mean 0.004 eV (0.6% of their mean size), and by at most 0.03."], "outcome": "The top is a saddle that was converged on DFT's forces, with a negative curvature along its mode. DFT relaxations from its two sides gave the structures before and after it. Those could stop at 0.05 eV/Å, so either may be a shelf and no true minimum.", "top_above_the_reactants_eV": {"rev-vdW-DF2": 0.42, "r²SCAN+rVV10": 0.59, "optB88-vdW": 0.28, "RPBE": 0.47, "range": "0.31 eV, 70% of their mean size (0.31 eV without RPBE)"}, "reaction_energy_eV": {"rev-vdW-DF2": -2.09, "r²SCAN+rVV10": -2.17, "optB88-vdW": -2.19, "RPBE": -2.14, "range": "0.10 eV, 5% of their mean size (0.10 eV without RPBE)", "signs": "agree"}, "rates": {"about": "By transition-state theory, at kT/h over the highest in free energy of the top and the two sides, with no tunnelling, diffusion or count of equivalent paths. Where two fragments meet, a constant is per site, and is to be multiplied by both coverages. The adsorbate's atoms vibrate harmonically on a rigid slab, with imaginary modes and those under 50 cm⁻¹ raised to that, which understates the entropy of what is loosely bound.", "°C": [200, 300, 400], "forward": {"rev-vdW-DF2_zero_point_change_to_the_top_eV": 0.08, "rev-vdW-DF2_prefactor_over_the_top_at_300_°C_per_s": "8.2e+12", "log10_rate_constant_per_s": {"rev-vdW-DF2": [7.5, 8.5, 9.2], "r²SCAN+rVV10": [5.7, 7.0, 7.9], "optB88-vdW": [9.0, 9.7, 10.2], "RPBE": [7.0, 8.1, 8.8], "range": [3.3, 2.7, 2.3], "range_without_RPBE": [3.3, 2.7, 2.3]}}, "backward": {"rev-vdW-DF2_zero_point_change_to_the_top_eV": -0.03, "rev-vdW-DF2_prefactor_over_the_top_at_300_°C_per_s": "8.4e+12", "log10_rate_constant_per_s": {"rev-vdW-DF2": [-13.6, -8.9, -5.6], "r²SCAN+rVV10": [-16.2, -11.1, -7.4], "optB88-vdW": [-13.1, -8.5, -5.3], "RPBE": [-14.6, -9.8, -6.3], "range": [3.1, 2.6, 2.1], "range_without_RPBE": [3.1, 2.6, 2.1]}}}, "in_rev-vdW-DF2": {"apart": {"Al(N(CH3)2)2*": "Al to 1 Al and 2 Ru; N to 1 Ru", "RuF5*": "Ru to 2 Al and 1 Ru; F to 1 Al (×4)", "Al(N(CH3)2)2F*": "Al to 1 Al and 2 Ru; N to 1 Ru (×2)", "RuF4*": "Ru to 4 Al and 1 Ru; F to 1 Al (×4)"}, "along_the_path": {"before": {"eV_against_the_top_on_the_structures_mesh": -0.23, "parting_Ru20–F25_Å": 1.94, "forming_Al1–F25_Å": 4.55, "bonded": "Al to 2 Al and 2 Ru; N to 1 Al (×2); Ru to 2 Al and 1 Ru; F to 1 Al (×4)"}, "top": {"eV_against_the_top_on_the_structures_mesh": 0.0, "parting_Ru20–F25_Å": 2.01, "forming_Al1–F25_Å": 2.98, "bonded": "Al to 2 Al and 2 Ru; N to 1 Al (×2); Ru to 1 Ru; F to 1 Al (×4)"}, "after": {"eV_against_the_top_on_the_structures_mesh": -1.73, "parting_Ru20–F25_Å": 3.41, "forming_Al1–F25_Å": 1.69, "bonded": "Al to 2 Al and 1 Ru; N to 1 Al (×2); Ru to 4 Al and 1 Ru; F to 1 Al (×4)"}}, "at_the_top": {"bonds_to_the_slab_Å": {"Al1–Ru(s)": [2.4, 3.15], "Al1–Al(s)": [2.8, 2.8], "N6–Al(s)": [2.19], "N15–Al(s)": [2.19], "Ru20–Ru(s)": [2.28], "F21–Al(s)": [1.88], "F22–Al(s)": [1.88], "F23–Al(s)": [1.8], "F24–Al(s)": [1.79]}, "own_bonds_Å": {"Al1–N6": 1.93, "C2–N6": 1.48, "N6–C7": 1.49, "Al1–N15": 1.93, "C11–N15": 1.49, "N15–C16": 1.48, "Ru20–F21": 2.08, "Ru20–F22": 2.08, "Ru20–F23": 2.17, "Ru20–F24": 2.2, "Ru20–F25": 2.01}, "bader_charge_e": -2.16, "bader_charges_e": {"Al1": 2.1, "C2": 0.29, "N6": -1.47, "C7": 0.28, "C11": 0.28, "N15": -1.47, "C16": 0.29, "Ru20": 1.26, "F21": -0.79, "F22": -0.79, "F23": -0.83, "F24": -0.83, "F25": -0.64}, "work_function_eV": {"clean": 4.91, "with_it": 4.72}, "d_band_centre_of_the_bonded_atoms_when_clean_eV": -0.83, "largest_move_of_a_slab_atom_Å": 0.44, "wavenumbers_cm-1": "121i 70 76 78 82 95 111 124 126 134 142 171 171 176 186 196 196 207 208 227 238 257 258 286 290 297 302 345 347 376 377 379 397 410 437 438 445 516 549 882 884 1011 1014 1071 1075 1085 1088 1128 1131 1205 1206 1379 1384 1406 1412 1414 1428 1432 1436 1440 1450 1451 1454 2879 2885 2908 2911 2941 2946 2957 2959 2960 2974 3075 3076", "structure_Å": "Al1 0.00 0.00 2.05; C2 -2.71 0.14 3.14; H3 -2.51 -0.14 4.19; H4 -3.65 0.72 3.11; H5 -2.87 -0.78 2.55; N6 -1.60 0.94 2.58; C7 -1.52 2.20 3.38; H8 -0.70 2.83 3.04; H9 -1.36 1.96 4.44; H10 -2.47 2.75 3.28; C11 1.58 -2.17 3.36; H12 2.44 -1.59 3.02; H13 1.41 -1.96 4.43; H14 1.80 -3.24 3.24; N15 0.37 -1.82 2.57; C16 -0.76 -2.61 3.13; H17 -1.68 -2.45 2.55; H18 -0.52 -3.69 3.08; H19 -0.94 -2.35 4.19; Ru20 3.07 2.20 2.00; F21 5.10 1.71 2.03; F22 3.29 4.27 2.03; F23 1.05 2.99 1.90; F24 3.15 0.01 1.89; F25 2.08 1.46 3.59; Al(s) -1.90 1.26 0.44; Al(s) 0.56 -2.21 0.42; Ru(s) 0.53 0.39 -0.26; Ru(s) -1.90 -1.33 -0.07; Ru(s) 2.99 2.13 -0.28; Al(s) 5.55 1.29 0.25; Al(s) 3.03 4.84 0.25; Al(s) 0.49 2.98 0.20; Al(s) 2.97 -0.52 0.18"}}, "notes": ["Whatever has over nine atoms other than H is in a wider cell than the rest. Each energy is taken against its own cell's clean slab."], "notes_on_the_results": {"doubts": ["RuF4* has a moment, but r²SCAN+rVV10 would make the whole slab a magnet. So that method ran without spin, and its energy includes rev-vdW-DF2's change with spin, of -0.00 eV."]}, "run_times": ["a search for a fragment's poses with the learned potential PET-MAD (131 atoms): 1,427 s on 16 vCPUs (Intel Xeon).", "a search for a step's saddles with the learned potential PET-MAD (137 atoms): 3,777 s on 16 vCPUs (AMD EPYC).", "rev-vdW-DF2 search for a saddle and its ends in our DFT code, with the learned potential PET-MAD choosing the steps, 2 runs (137 atoms): 2,470 to 14,060 s each on 16 vCPUs (Intel Xeon).", "rev-vdW-DF2 relaxation of a slab in our DFT code (112 atoms): 59 s on 16 vCPUs (Intel Xeon).", "rev-vdW-DF2 single point on a slab in our DFT code, with a search for lower electronic states, 3 runs (112 to 137 atoms): 43 to 1,091 s each on 16 vCPUs (AMD EPYC, Intel Xeon).", "r²SCAN+rVV10 single point on a slab in our DFT code, with a search for lower electronic states, 2 runs (112 to 137 atoms): 177 to 726 s each on 16 vCPUs (AMD EPYC, Intel Xeon).", "optB88-vdW single point on a slab in our DFT code, with a search for lower electronic states, 2 runs (112 to 137 atoms): 254 to 302 s each on 16 vCPUs (Intel Xeon).", "RPBE single point on a slab in our DFT code, with a search for lower electronic states, 2 runs (112 to 137 atoms): 69 to 81 s each on 16 vCPUs (AMD EPYC).", "searches for saddles and their ends with a learned potential, and not DFT (137 atoms): 29 s on one shared H100.", "rev-vdW-DF2 force constants of an adsorbate by finite differences in our DFT code, 5 runs (137 atoms): 786 to 2,595 s each on 16 vCPUs (AMD EPYC, Intel Xeon)."]}